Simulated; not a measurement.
{"material": "amorphous SiO₂/largely crystalline HfO₂ with an oxide layer of 75% Sc and 25% Y", "family": "dipole layers between amorphous silica and largely crystalline hafnia", "design": {"dopant": "Y", "codopant": "Sc", "share": 75}, "added_cations_1e14_per_cm2": {"Sc": 5.44, "Y": 1.81}, "method": "Learned potentials made this structure. NEP89 quenched the two films, and PET-MAD relaxed them, and then, with every mass set to 25 u, melted the middle of the stack at 5000 K, held it at 3200 K for 4.5 ps, cooled it to 1400 K in 9 ps and then to 100 K, and relaxed it. r²SCAN at 500 eV (PAW, Γ point, dipole correction) then relaxed it for up to 12 steps, towards 0.12 eV/Å. Atoms tagged 0 stayed where the potentials put them, and those tagged 2 moved as one body. The undoped stacks' and crystalline oxides' values were calculated beforehand in the DFT code, with the same PAW files. A threshold shift is the vacuum step of a blank, which is the same stack with a layer of HfO₂, less this stack's.", "check_against_measurements": "This method missed its check: for six elements, differences between mean shifts were 0.32 V off, where 0.25 was allowed and predicting no change gives 0.44. That supports a large change's direction, and not its size. The other quantities are unchecked. Measured with Sc alone, in other stacks: −0.05 V for a whole film of its oxide, with fixed charge taken out (Adachi et al., ECS Transactions 11(4), 157, 2007). Measured with Y alone, in other stacks: −0.14 V for 0.1 nm of its oxide, and −0.22 V for 0.7 nm (Zheng et al., IEEE Transactions on Electron Devices, 2022).", "limits": "There is no silicon channel, gate metal or fixed charge, and the layer was put at the interface by hand. The potentials have no explicit long-range electrostatics. PET-MAD's energies favour large dipoles more than r²SCAN's do, so it probably exaggerates differences between layers. The slab's free faces can set its gap. The melt's height is fixed by an assumed volume for each oxide, which the added thickness mostly repeats.", "note": "This is one small glass. Its step scatters from glass to glass by 0.6 to 1.2 V, depending on the layer, so only the mean of many is a prediction. A state's shares are as the DFT code divides it among the atoms, and another division would give other shares.", "zero_of_the_shifts": "The blank only adds HfO₂ to HfO₂, which should shift nothing, yet its vacuum step lies 0.26 ± 0.05 V from that of the stack with no layer, for an unknown cause. So the zero of these shifts is unsure by about that much, and those from the blank were mostly more negative than the measured ones. This layer's mean shift is negative from the blank and positive from the stack with no layer, so the calculation doesn't show which way it moves a threshold.", "threshold_shift_of_all_cells_V": {"mean": -0.136, "standard_error": 0.066, "cells": 128, "mean_from_the_stack_with_no_layer": 0.129}, "r2SCAN": {"vacuum_step_hafnia_less_silica_eV": -0.49, "slab_gap_eV": 4.375, "highest_filled_state_shares": {"O": 0.95, "Si": 0.0, "Hf": 0.03, "Sc": 0.01, "Y": 0.0}, "lowest_empty_state_shares": {"O": 0.48, "Si": 0.08, "Hf": 0.01, "Sc": 0.41, "Y": 0.01}, "threshold_shift_V": -0.924, "largest_force_left_eV_per_angstrom": 0.083, "dopants": {"Sc": {"effective_coordination_number": 4.04, "oxygen_bond_angstrom": 2.018, "share_of_its_oxygens_on_Si": 0.26, "share_of_its_oxygens_on_Hf": 0.53}, "Y": {"effective_coordination_number": 4.17, "oxygen_bond_angstrom": 2.156, "share_of_its_oxygens_on_Si": 0.25, "share_of_its_oxygens_on_Hf": 0.62}}, "Si_O_Si_bridges": 45, "oxygens_on_one_Si": 6, "O_O_bonds": 0}, "structure_from_the_learned_potentials": {"cell_angstrom": [10.5, 10.5, 29.0], "elements": "O O O O O Si Si O Si Si Si O Si Si O O O Si O Si Si O O Si Si Si O O O O O Si O O O O O O O O Si O O O Si O O O O O O O O Si O O O Si Si O Si Si Si O Si O Si O O O O O Hf O O O Hf O Hf O O O O O O O Hf O O O Hf Hf O O O O Hf O O O O O O Hf Hf O Hf O Hf O O Hf O O Hf Hf O O Hf O Hf O Hf O Hf O Hf O O Hf O Hf O O Hf O O O O O O O Hf Hf Sc O Y O O O O Sc Y O O O O Sc O Sc O Sc Sc O", "tags": "10101100000011110010110100110001001100111010000101011100101101001011011021122222121211221221222121211111111222211122211221121112221212122121121111111111111111111111", "positions_angstrom": [[9.839, 7.011, 10.251], [6.463, 9.793, 5.302], [8.534, 5.882, 12.25], [7.145, 3.904, 5.683], [5.82, 5.618, 12.398], [9.278, 0.669, 9.011], [5.062, 9.721, 6.141], [4.737, 3.018, 6.226], [2.286, 0.317, 6.22], [1.471, 7.931, 7.489], [6.609, 5.971, 8.576], [3.157, 4.156, 7.956], [2.346, 5.776, 11.622], [9.803, 5.761, 11.256], [1.244, 8.224, 9.098], [3.379, 4.772, 12.425], [5.326, 6.929, 8.201], [5.747, 4.28, 6.418], [2.552, 7.332, 11.799], [3.699, 2.698, 7.416], [0.066, 8.505, 10.21], [4.952, 3.54, 10.703], [3.79, 0.089, 5.584], [4.946, 4.256, 12.163], [8.681, 3.822, 6.251], [6.807, 9.943, 8.57], [9.66, 9.743, 9.616], [4.641, 8.874, 11.703], [4.597, 8.189, 6.031], [6.177, 4.528, 7.969], [0.676, 4.201, 8.595], [3.985, 2.323, 10.187], [8.748, 3.639, 7.871], [8.982, 10.395, 5.363], [0.768, 5.401, 11.927], [6.908, 5.989, 10.145], [1.889, 9.407, 6.932], [8.011, 6.479, 7.855], [9.863, 2.033, 9.758], [7.647, 0.789, 9.001], [2.163, 4.247, 9.183], [4.516, 2.015, 8.635], [4.081, 0.99, 14.05], [9.978, 0.842, 7.58], [9.97, 1.032, 5.964], [5.452, 10.163, 7.68], [8.366, 7.775, 5.54], [2.429, 2.916, 10.102], [2.732, 6.909, 7.237], [0.259, 8.94, 11.728], [0.962, 0.732, 5.356], [2.518, 9.783, 12.822], [3.848, 1.197, 11.342], [3.416, 8.411, 12.638], [9.45, 2.54, 5.604], [2.49, 1.681, 7.094], [7.036, 7.942, 12.059], [7.912, 9.303, 5.881], [6.193, 9.186, 11.441], [6.453, 9.069, 9.842], [9.066, 6.73, 6.595], [7.077, 6.38, 11.713], [4.341, 6.862, 6.892], [4.889, 5.607, 5.987], [3.105, 0.838, 12.8], [9.337, 5.275, 5.913], [9.781, 3.545, 9.1], [6.649, 0.104, 11.983], [0.046, 7.358, 6.925], [2.516, 5.547, 10.028], [9.462, 4.321, 10.505], [7.828, 9.237, 7.515], [9.671, 9.366, 22.157], [4.037, 4.134, 18.133], [9.317, 1.316, 12.57], [0.284, 0.616, 21.878], [7.002, 7.615, 23.248], [5.851, 2.366, 23.688], [4.412, 2.364, 22.168], [3.043, 9.357, 23.63], [1.535, 0.561, 17.94], [0.599, 5.866, 23.694], [1.665, 2.29, 19.792], [5.852, 5.869, 23.688], [5.446, 2.522, 16.362], [6.99, 2.228, 19.538], [7.003, 4.116, 23.254], [3.042, 5.86, 23.642], [4.191, 9.376, 20.028], [0.284, 4.114, 21.881], [9.668, 2.366, 22.16], [2.771, 7.633, 19.607], [3.006, 0.614, 21.683], [5.531, 4.114, 21.872], [3.042, 2.356, 23.646], [0.212, 5.72, 16.118], [9.67, 5.866, 22.156], [4.133, 2.395, 20.074], [0.599, 2.363, 23.697], [9.952, 2.26, 16.241], [9.355, 4.196, 17.91], [7.028, 0.156, 17.555], [9.136, 5.85, 19.945], [5.204, 5.868, 18.223], [0.186, 5.868, 18.063], [9.497, 9.385, 20.008], [9.628, 4.153, 15.555], [5.533, 7.612, 21.862], [4.414, 5.862, 22.167], [3.009, 7.602, 21.682], [8.29, 2.37, 23.626], [8.208, 7.734, 19.557], [9.529, 0.412, 17.973], [1.595, 5.941, 19.618], [1.751, 7.611, 23.267], [1.749, 4.111, 23.273], [8.259, 4.116, 21.669], [1.328, 4.009, 17.998], [5.51, 9.366, 18.302], [8.259, 0.62, 21.668], [7.0, 0.616, 23.251], [1.629, 7.815, 17.707], [2.919, 0.645, 19.549], [8.29, 9.366, 23.618], [2.686, 4.078, 19.567], [4.162, 5.904, 20.043], [0.379, 9.349, 18.37], [3.006, 4.104, 21.689], [0.6, 9.364, 23.695], [4.416, 9.362, 22.16], [10.001, 10.022, 14.919], [1.751, 0.612, 23.269], [4.922, 9.315, 16.294], [0.287, 7.616, 21.873], [8.182, 3.956, 19.513], [5.851, 9.366, 23.681], [8.291, 5.87, 23.62], [9.499, 2.316, 19.872], [8.261, 7.614, 21.666], [6.947, 9.42, 19.83], [6.654, 7.343, 18.399], [5.529, 0.616, 21.866], [0.3, 2.264, 18.213], [8.058, 0.536, 19.419], [8.793, 0.582, 16.01], [6.614, 4.489, 18.446], [3.451, 7.734, 16.079], [3.758, 7.753, 14.017], [7.186, 0.938, 14.77], [1.663, 9.353, 19.878], [4.773, 5.972, 16.253], [7.304, 1.582, 12.976], [5.752, 4.274, 15.233], [1.611, 1.542, 12.82], [9.58, 7.693, 18.084], [10.147, 3.748, 13.706], [7.774, 4.515, 15.287], [0.201, 10.32, 13.151], [4.419, 0.66, 18.168], [0.108, 2.768, 12.216], [5.651, 3.234, 13.196], [5.342, 2.561, 18.373], [5.328, 0.683, 15.635], [4.156, 7.696, 18.17]]}, "structure_after_r2SCAN": {"cell_angstrom": [10.5, 10.5, 29.0], "elements": "O O O O O Si Si O Si Si Si O Si Si O O O Si O Si Si O O Si Si Si O O O O O Si O O O O O O O O Si O O O Si O O O O O O O O Si O O O Si Si O Si Si Si O Si O Si O O O O O Hf O O O Hf O Hf O O O O O O O Hf O O O Hf Hf O O O O Hf O O O O O O Hf Hf O Hf O Hf O O Hf O O Hf Hf O O Hf O Hf O Hf O Hf O Hf O O Hf O Hf O O Hf O O O O O O O Hf Hf Sc O Y O O O O Sc Y O O O O Sc O Sc O Sc Sc O", "tags": "10101100000011110010110100110001001100111010000101011100101101001011011021122222121211221221222121211111111222211122211221121112221212122121121111111111111111111111", "positions_angstrom": [[9.854, 7.022, 10.27], [6.463, 9.793, 5.302], [8.531, 5.88, 12.246], [7.145, 3.904, 5.683], [5.816, 5.628, 12.377], [9.278, 0.672, 9.015], [5.062, 9.721, 6.141], [4.737, 3.018, 6.226], [2.286, 0.317, 6.22], [1.471, 7.931, 7.489], [6.609, 5.971, 8.576], [3.157, 4.156, 7.956], [2.352, 5.763, 11.638], [9.806, 5.761, 11.261], [1.248, 8.23, 9.092], [3.388, 4.757, 12.431], [5.326, 6.929, 8.201], [5.747, 4.28, 6.418], [2.54, 7.317, 11.847], [3.699, 2.698, 7.416], [0.078, 8.516, 10.212], [4.947, 3.559, 10.689], [3.79, 0.089, 5.584], [4.96, 4.252, 12.161], [8.681, 3.822, 6.251], [6.807, 9.943, 8.57], [9.664, 9.744, 9.608], [4.636, 8.85, 11.643], [4.597, 8.189, 6.031], [6.177, 4.528, 7.969], [0.676, 4.201, 8.595], [3.99, 2.327, 10.192], [8.748, 3.639, 7.871], [8.982, 10.395, 5.363], [0.77, 5.374, 11.917], [6.92, 5.997, 10.14], [1.889, 9.407, 6.932], [8.011, 6.479, 7.855], [9.863, 2.038, 9.75], [7.648, 0.793, 8.986], [2.165, 4.246, 9.188], [4.516, 2.015, 8.635], [4.128, 1.005, 14.07], [9.978, 0.842, 7.58], [9.97, 1.032, 5.964], [5.452, 10.163, 7.68], [8.366, 7.775, 5.54], [2.429, 2.912, 10.098], [2.732, 6.909, 7.237], [0.298, 8.966, 11.715], [0.962, 0.732, 5.356], [2.56, 9.801, 12.815], [3.868, 1.211, 11.353], [3.436, 8.419, 12.629], [9.45, 2.54, 5.604], [2.49, 1.681, 7.094], [7.041, 7.949, 12.065], [7.912, 9.303, 5.881], [6.193, 9.185, 11.437], [6.476, 9.067, 9.84], [9.066, 6.73, 6.595], [7.079, 6.39, 11.709], [4.341, 6.862, 6.892], [4.889, 5.607, 5.987], [3.144, 0.859, 12.827], [9.337, 5.275, 5.913], [9.779, 3.549, 9.103], [6.635, 0.104, 11.984], [0.046, 7.358, 6.925], [2.52, 5.543, 10.039], [9.452, 4.337, 10.491], [7.828, 9.237, 7.515], [9.846, 9.415, 22.153], [4.186, 4.192, 18.118], [9.354, 1.317, 12.566], [0.459, 0.665, 21.874], [7.178, 7.665, 23.244], [6.027, 2.415, 23.683], [4.587, 2.413, 22.164], [3.218, 9.407, 23.626], [1.716, 0.604, 17.921], [0.774, 5.916, 23.689], [1.838, 2.329, 19.767], [6.027, 5.918, 23.683], [5.582, 2.574, 16.366], [7.178, 2.262, 19.516], [7.179, 4.166, 23.249], [3.217, 5.91, 23.637], [4.372, 9.429, 20.018], [0.46, 4.163, 21.877], [9.844, 2.415, 22.156], [2.936, 7.674, 19.609], [3.181, 0.664, 21.678], [5.707, 4.163, 21.867], [3.218, 2.406, 23.642], [0.312, 5.756, 16.106], [9.845, 5.915, 22.152], [4.306, 2.443, 20.062], [0.775, 2.412, 23.693], [10.037, 2.303, 16.245], [9.483, 4.255, 17.893], [7.201, 0.194, 17.552], [9.319, 5.897, 19.937], [5.367, 5.92, 18.223], [0.334, 5.91, 18.052], [9.677, 9.429, 20.003], [9.689, 4.198, 15.592], [5.708, 7.661, 21.858], [4.59, 5.911, 22.163], [3.184, 7.651, 21.678], [8.466, 2.419, 23.621], [8.386, 7.78, 19.555], [9.703, 0.454, 17.971], [1.76, 5.99, 19.602], [1.927, 7.66, 23.263], [1.925, 4.16, 23.269], [8.435, 4.165, 21.664], [1.475, 4.054, 17.991], [5.686, 9.396, 18.313], [8.434, 0.669, 21.664], [7.175, 0.666, 23.247], [1.798, 7.854, 17.692], [3.098, 0.692, 19.534], [8.466, 9.416, 23.614], [2.847, 4.126, 19.559], [4.335, 5.954, 20.038], [0.554, 9.393, 18.36], [3.182, 4.153, 21.685], [0.776, 9.413, 23.69], [4.592, 9.412, 22.155], [10.082, 10.06, 14.937], [1.927, 0.661, 23.265], [5.086, 9.339, 16.3], [0.463, 7.666, 21.869], [8.358, 3.998, 19.526], [6.027, 9.415, 23.677], [8.467, 5.919, 23.616], [9.681, 2.369, 19.865], [8.437, 7.663, 21.662], [7.124, 9.468, 19.831], [6.823, 7.395, 18.408], [5.705, 0.665, 21.862], [0.471, 2.294, 18.195], [8.242, 0.576, 19.426], [8.872, 0.615, 16.038], [6.758, 4.545, 18.524], [3.607, 7.77, 16.086], [3.827, 7.793, 14.009], [7.256, 0.953, 14.778], [1.84, 9.4, 19.861], [4.925, 6.018, 16.254], [7.352, 1.567, 12.985], [5.814, 4.311, 15.211], [1.653, 1.566, 12.853], [9.745, 7.745, 18.079], [10.149, 3.773, 13.721], [7.832, 4.56, 15.327], [0.242, 10.34, 13.164], [4.595, 0.706, 18.14], [0.141, 2.786, 12.255], [5.708, 3.239, 13.171], [5.519, 2.627, 18.383], [5.404, 0.722, 15.676], [4.322, 7.741, 18.174]]}, "run_times": ["melt and quench of 2 cells with the learned potential PET-MAD, 64 runs (164 atoms): 3,015 to 5,520 s each on 4 vCPUs (AMD EPYC, Intel Xeon).", "r²SCAN relaxation, 128 runs (164 atoms): 101 to 997 s each on 16 vCPUs (AMD EPYC, Intel Xeon).", "HSE06 single point, 4 runs (164 atoms): 421 to 898 s each on 16 vCPUs (AMD EPYC, Intel Xeon)."]}